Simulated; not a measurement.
{"property": "formation energy and charge levels of a defect in a 2D semiconductor or insulator", "host": "monolayer WSe₂ (2H) under 2% biaxial compression", "formula": "WSe2", "defect": "N on a site of Se", "symbol": "N_Se", "series": ["Atoms on a site of Se, in monolayer WSe₂ under 2% biaxial compression, with what is put in changing", "N_Se in monolayer WSe₂, with the biaxial strain changing"], "method": "Plane-wave PAW DFT in our DFT code, on a free-standing monolayer that repeats only in its plane, with no symmetry and no vibrations. r²SCAN+rVV10 made 59 rough relaxations in a cell of 48 sites at one k-point, from different sites, remade bonds, random moves and net spins, and from the lowest neutral shapes among 120 relaxations in the learned potential PET-MAD and in another. r²SCAN+rVV10 relaxed the lowest few at each charge in the main cell of 108 sites at Γ, and HSE06, which has no dispersion here, relaxed the lowest few of those, and each charge's shape at the next. r²SCAN+rVV10 also tried HSE06's lowest. rev-vdW-DF2 relaxed only r²SCAN+rVV10's lowest, or failing that HSE06's. Each of these three functionals has its own lattice, which is strained and held. Forces were brought under 0.025 eV/Å. The charges from −2 to +2 were tried. The screened hybrid is a single point on HSE06's structure. It is r²SCAN with a share of exact exchange that follows the sheet's calculated screening, from 7% at short range to 100% at long range. Spin–orbit coupling is only in the values that name it, which are single points with any moment along the normal. Each listed charge's lowest state in the main cell was tested by our DFT code's search for lower electronic states. A charged cell is corrected to a lone defect by our own form of the dielectric-slab correction (after Komsa and others, Phys. Rev. X 4, 031044), with r²SCAN+rVV10's static polarisabilities and the far atoms' potentials.", "lab_check_and_known_error": "This kind missed its lab check for levels, sites and ionisation energies, and passed it for the type of doping. The levels were measured by tunnelling in Mo and W dichalcogenides on substrates, while these sheets are free, and are themselves uncertain by 0.1 to 0.35 eV. With spin–orbit shifts added, HSE06's one-electron levels missed 21 measured depths by 0.30 eV on average (14% of the gap, against a mark of 10%), mostly by being shallower, and ordered 87% of clearly different pairs rightly. Its charge transition levels missed 12 by 0.29 eV (15%), the screened hybrid's by 0.27 (14%), and both ordered only 55% rightly. HSE06 had the measured type of doping in 24 of 26 cases, and the site, shape or spin in 10 of 14, some of them measured on thicker crystals, and two hosts' ionisation energies missed by 3% on average. Before doubtful measurements were set aside those were 25 of 29, 10 of 15 and, for three hosts, 6%. No formation energy was checked against a measurement. In r²SCAN+rVV10, and mostly in Mo and W dichalcogenides, a cell about twice as large moved formation energies and levels by 0.02 eV on average (under 1% of the mean energy or gap), though a shallow carrier's can move by 0.2. In that functional VASP repeated 49 formation energies to 0.02 eV on average (0.7% of their mean size), and 99 levels to under 0.01 eV (0.3% of the gap). In 59 cases from across this kind, a search with three times the starts found an HSE06 state that was over 0.1 eV lower (4% of a typical gap) at 10 of 195 charges, by up to 0.85 eV, though at none in a Mo or W dichalcogenide.", "definitions": "A defect counts as named while its guests stay near their sites and no other atom leaves its own by most of a bond. Other defects of the same atoms, such as swaps, weren't searched in full. Charge transition levels are thermodynamic, between the lowest shapes and spins found at each charge, and include the weakly screened energy of charging a sheet in vacuum. Of the band gaps, only the screened hybrid's and G₀W₀'s have that energy too, so a level just beyond another method's edge (a negative depth) can be inside a free sheet's gap. The screened hybrid's depths can be a few tenths of an eV too large, as its gap is mostly wider than G₀W₀'s and lacks spin–orbit coupling. A substrate or a dielectric would narrow the gap, and make donors and acceptors shallower. A carrier spreads over the cell if its mean weight on the outer half of the atoms is over 60% of that on all. A charge that is only such a carrier isn't counted, and a method that doesn't hold a charge has no value for its levels. A defect that is positive at mid-gap acts as a donor, and one that is negative as an acceptor, while a neutral one may still be a deep trap. There two charges are given where a level lies within 0.1 eV, and a neutral defect's spread carrier counts as given up. The screening length is 2π times the in-plane polarisability. One-electron levels are Kohn–Sham eigenvalues above that method's valence band, aligned by the far atoms with no charge correction. They're among the ten bands on either side of the last filled one, less those that spread over the cell. Without spin or spin–orbit coupling each holds two electrons. HSE06's solid reservoirs have r²SCAN+rVV10's cells, which are scaled to its own minimum unless they hold layers, chains or molecules. In a limit that is rich in one of the host's elements, the monolayer sets the other's, and no further compound is considered. A method in which the monolayer is unstable against its elements has no such limits. Heights count from the bent sheet, and nearest atoms are in Å from the defect's middle, with z along the normal. Moments are Hirshfeld's. A small v is a vacancy.", "notes": ["At the charge +2, r²SCAN+rVV10 didn't hold a further hole at the defect.", "At the charge -2, r²SCAN+rVV10 didn't hold a further electron at the defect."], "host_values": {"lattice_constants_Å": {"HSE06": [3.221], "r²SCAN+rVV10": [3.233], "rev-vdW-DF2": [3.238]}, "bonds_in_HSE06_Å": {"W–Se": [2.51]}, "band_gap_eV": {"HSE06": 2.15, "screened hybrid": 2.67, "r²SCAN+rVV10": 1.77, "rev-vdW-DF2": 1.55, "r²SCAN+rVV10 with spin–orbit coupling": 1.42}, "valence_band_from_the_vacuum_eV": {"HSE06": -5.4, "screened hybrid": -5.7, "r²SCAN+rVV10": -5.26, "rev-vdW-DF2": -5.24, "r²SCAN+rVV10 with spin–orbit coupling": -5.03}, "static_screening_length_in_r²SCAN+rVV10_Å": 43.5, "formation_energy_eV_per_formula_unit": {"HSE06": -1.9, "r²SCAN+rVV10": -1.58, "rev-vdW-DF2": -1.44}}, "formation_energy_when_neutral_eV": {"from N₂ gas and solid Se (P3_121)": {"HSE06": 1.39, "r²SCAN+rVV10": 0.94, "rev-vdW-DF2": 0.84}, "on the two limits": "They are lower bounds, since a guest's own compounds with the host's elements may form first, which can raise them by several eV.", "W-rich, with N from N₂ gas": {"HSE06": 0.44, "r²SCAN+rVV10": 0.15, "rev-vdW-DF2": 0.12}, "Se-rich, with N from N₂ gas": {"HSE06": 1.39, "r²SCAN+rVV10": 0.94, "rev-vdW-DF2": 0.84}}, "charge_with_the_Fermi_level_at_mid_gap": {"HSE06": "-1", "screened hybrid": "-1", "r²SCAN+rVV10": "-1", "rev-vdW-DF2": "-1"}, "charges_stable_within_the_gap": {"HSE06": [0, -1], "screened hybrid": [0, -1]}, "charge_transition_levels": [{"transition": "(+1/0)", "caution": "Some of these results are doubtful; see the notes after them.", "from_the_vacuum_eV": {"HSE06": -5.72, "screened hybrid": -5.72, "r²SCAN+rVV10": -5.63, "rev-vdW-DF2": -5.59}, "above_the_valence_band_eV": {"HSE06": -0.32, "screened hybrid": -0.02, "r²SCAN+rVV10": -0.37, "rev-vdW-DF2": -0.36}, "below_the_conduction_band_eV": {"HSE06": 2.47, "screened hybrid": 2.69, "r²SCAN+rVV10": 2.14, "rev-vdW-DF2": 1.9}, "notes_on_the_results": {"caution": ["At the charge +1 the carrier is lower when spread over the cell in HSE06, where a higher state that holds it is counted."]}}, {"transition": "(0/-1)", "from_the_vacuum_eV": {"HSE06": -4.64, "screened hybrid": -4.66, "r²SCAN+rVV10": -4.64, "rev-vdW-DF2": -4.67, "r²SCAN+rVV10 with spin–orbit coupling": -4.61}, "above_the_valence_band_eV": {"HSE06": 0.76, "screened hybrid": 1.04, "r²SCAN+rVV10": 0.63, "rev-vdW-DF2": 0.57, "r²SCAN+rVV10 with spin–orbit coupling": 0.41}, "below_the_conduction_band_eV": {"HSE06": 1.39, "screened hybrid": 1.63, "r²SCAN+rVV10": 1.14, "rev-vdW-DF2": 0.98, "r²SCAN+rVV10 with spin–orbit coupling": 1.01}}], "agreement_of_the_methods": "HSE06, r²SCAN+rVV10 and rev-vdW-DF2 agree on the sign of the formation energy from the elements, and span 0.55 eV, or 40% of the largest. HSE06, screened hybrid, r²SCAN+rVV10 and rev-vdW-DF2 agree on its charge at mid-gap. From the vacuum, the 4 functionals' (+1/0) levels span 0.13 eV, or 6% of HSE06's gap. From the vacuum, the 4 functionals' (0/-1) levels span 0.03 eV, or 1% of HSE06's gap.", "states": [{"charge": 1, "method": "HSE06", "net_spin_μB": 0, "structure": "One N lies 0.85 Å inwards from a site of Se, with 3 W at 1.96 Å.", "Bader_charges_e": ["N -1.26"], "one_electron_levels_in_the_gap_eV": {"HSE06": ["0.22: empty, 49% on W, 35% on Se, 16% on N"]}, "charge_correction_eV": 0.75, "nearest_atoms": ["N 0.00 0.00 0.76", "W -1.52 0.88 -0.12", "W 1.52 0.88 -0.12", "W 0.00 -1.75 -0.12", "Se 0.00 0.00 -1.99", "Se 3.16 0.00 1.60", "Se -3.16 0.00 1.60", "Se -1.57 2.74 1.60", "Se 1.58 -2.73 1.60", "Se 1.58 2.74 1.60", "Se -1.58 -2.73 1.60", "W 3.23 -1.86 -0.06", "W -3.23 -1.86 -0.06", "W 0.00 3.73 -0.06"]}, {"charge": 0, "method": "HSE06", "net_spin_μB": 1, "structure": "One N lies 0.80 Å inwards from a site of Se, with 3 W at 1.99 Å.", "largest_moments_μB": ["N 0.30", "W 0.06", "W 0.06", "W 0.06", "W 0.06", "W 0.06", "W 0.06"], "Bader_charges_e": ["N -1.26"], "one_electron_levels_in_the_gap_eV": {"HSE06": ["0.61: down, empty, 44% on W, 35% on Se, 21% on N"], "r²SCAN+rVV10 with spin–orbit coupling": ["0.09: empty"]}, "nearest_atoms": ["N 0.00 0.00 0.81", "W 1.52 0.88 -0.13", "W 0.00 -1.75 -0.13", "W -1.52 0.88 -0.13", "Se 0.00 0.00 -1.98", "Se -1.57 2.72 1.61", "Se -3.14 0.00 1.60", "Se 1.57 -2.72 1.61", "Se 3.14 0.00 1.60", "Se -1.57 -2.72 1.60", "Se 1.57 2.72 1.60", "W 3.22 -1.86 -0.06", "W 0.00 3.72 -0.06", "W -3.22 -1.86 -0.06"]}, {"charge": -1, "method": "HSE06", "net_spin_μB": 0, "structure": "One N lies 0.74 Å inwards from a site of Se, with 3 W at 1.99 Å.", "Bader_charges_e": ["N -1.33"], "one_electron_levels_in_the_gap_eV": {"HSE06": ["0.23: filled, 48% on W, 34% on Se, 19% on N"], "r²SCAN+rVV10 with spin–orbit coupling": ["0.06 (×2): filled"]}, "charge_correction_eV": 0.78, "nearest_atoms": ["N 0.00 0.00 0.86", "W 1.50 0.86 -0.13", "W 0.00 -1.73 -0.13", "W -1.50 0.86 -0.13", "Se 0.00 0.00 -1.99", "Se 1.55 -2.71 1.61", "Se 3.12 0.01 1.61", "Se 1.57 2.70 1.61", "Se -3.12 0.01 1.61", "Se -1.57 2.70 1.61", "Se -1.55 -2.71 1.61", "W 0.00 3.70 -0.07", "W 3.21 -1.85 -0.07", "W -3.21 -1.85 -0.07"]}], "run_times": ["r²SCAN+rVV10 single point in our DFT code (48 atoms): 22 s on 4 vCPUs (AMD EPYC).", "r²SCAN+rVV10 rough relaxations of the search, up to eight in turn, in our DFT code, 14 runs (48 atoms): 28 to 2,365 s each on 4 vCPUs (AMD EPYC, Intel Xeon).", "relaxations with a learned potential, and not DFT (48 atoms): 7 s on one shared H100.", "relaxations with the learned potential PET-MAD, and not DFT (48 atoms): 81 s on 16 vCPUs (AMD EPYC).", "r²SCAN+rVV10 single point in our DFT code, 5 runs (108 atoms): 36 to 205 s each on 16 vCPUs (AMD EPYC, Intel Xeon).", "r²SCAN+rVV10 relaxation in our DFT code, 7 runs (108 atoms): 90 to 629 s each on 16 vCPUs (AMD EPYC, Intel Xeon).", "HSE06 single point in our DFT code (108 atoms): 577 s on 16 vCPUs (AMD EPYC 9755).", "HSE06 relaxation in our DFT code, 3 runs (108 atoms): 323 to 793 s each on 16 vCPUs (Intel Xeon, Intel Xeon 6975P-C).", "HSE06 relaxation in our DFT code (108 atoms): 19 s on one H100.", "HSE06 search for a lower electronic state in our DFT code, 3 runs (108 atoms): 49 to 93 s each on one H100.", "r²SCAN+rVV10 search for a lower electronic state in our DFT code, 3 runs (108 atoms): 221 to 1,120 s each on 16 vCPUs (AMD EPYC, AMD EPYC 9755, Intel Xeon).", "screened hybrid single point in our DFT code (108 atoms): 33 s on one H100.", "screened hybrid single point with a search for a lower electronic state in our DFT code, 3 runs (108 atoms): 54 to 126 s each on one H100.", "rev-vdW-DF2 single point in our DFT code (108 atoms): 48 s on 16 vCPUs (Intel Xeon).", "rev-vdW-DF2 relaxation with a search for a lower electronic state in our DFT code, 3 runs (108 atoms): 72 to 823 s each on 16 vCPUs (AMD EPYC, Intel Xeon).", "r²SCAN+rVV10 spin–orbit single point in our DFT code (108 atoms): 20 s on one H100.", "r²SCAN+rVV10 spin–orbit single point with a search for a lower electronic state in our DFT code, 3 runs (108 atoms): 25 to 43 s each on one H100."]}